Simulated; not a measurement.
{"formula": "PdAg2", "space_group": "C2/m", "property": "relaxed structure and formation energy", "method": {"name": "r²SCAN", "program": "dft", "known_error": "On alloys and other crystals with few anions or none in our tests, it missed measured formation enthalpies by 0.05 eV per atom and volumes by 1.5% on average. Its competing phases and elements may have used one too. Put on one zero, their energies agreed within 0.13 meV per atom in nine of ten, but about one magnetic run in fifty ended in another state."}, "notes": ["A learned potential took the relaxation's first steps, and DFT finished it. No distortion of lower symmetry was looked for, except any that an order of spins or orbitals brings, so the crystal may be unstable against one.", "The hull is built from a list of measured and predicted phases of these elements, in the same method. Most of those were relaxed by a learned potential and then loosely by DFT, which in a few left the potential's cell as it was.", "In our tests the cohesive energies of 22 transition metals missed by 0.4 eV per atom on average, and a compound carries its elements' errors in proportion.", "The states at the Fermi level are averaged over about 0.1 eV.", "A label such as Ag1 counts that element's sites, in the structure's order.", "The formation energy is relative to fcc Pd (ferromagnetic in r²SCAN, unlike the real metal; the moments lower it by about 10 meV per atom) and fcc Ag.", "Our list of phases has no other structure of this formula, so none was compared."], "structure": {"cell": {"a": 12.428, "b": 2.844, "c": 5.71, "beta": 103.27}, "sites": [["Pd", "4i", 0.1686, 0, 0.0824], ["Ag", "4i", 0.1677, 0, 0.5874], ["Ag", "4i", 0.4984, 0, 0.7541]], "relaxed_in": "r²SCAN", "before_relaxation": {"source": "a calculated one from the Alexandria database", "space_group": "C2/m", "cell": {"a": 12.651, "b": 2.873, "c": 5.746, "beta": 103.25}, "sites": [["Pd", "4i", 0.169, 0, 0.0823], ["Ag", "4i", 0.1676, 0, 0.5871], ["Ag", "4i", 0.4984, 0, 0.7544]]}}, "values": {"formation_energy_eV_per_atom": -0.069, "energy_above_hull_meV_per_atom": 7, "cohesive_energy_eV_per_atom": 3.35, "band_gap_eV": 0.0, "states_at_fermi_level_per_eV_per_atom": 0.29, "unenhanced_sommerfeld_coefficient_mJ_per_K2_per_mol_of_atoms": 0.68, "density_g_per_cm3": 10.89, "volume_Å3_per_atom": 16.37, "magnetic_order": "none", "dimensions_of_bonding": 3, "is_polar": false, "nearest_neighbours_Å": {"Ag–Ag": 2.8, "Pd–Pd": 2.81, "Pd–Ag": 2.82}, "neighbours": {"Pd": "4 Pd (2 at 2.81 and 2 at 2.84 Å) and 8 Ag at 2.82 to 2.89 Å [cuboctahedron]", "Ag1": "4 Pd (3 at 2.82 and 1 at 2.89 Å) and 8 Ag at 2.84 to 2.88 Å [cuboctahedron]", "Ag2": "8 Ag at 2.80 to 2.91 Å and 4 Pd (2 at 2.84 and 2 at 2.86 Å) [cuboctahedron]"}, "lowest_mixture_of_other_formulas": [{"formula": "PdAg3", "space_group": "P4/mmm", "share_of_atoms": 0.571, "formation_energy_eV_per_atom": -0.075, "structure_is_by_analogy": true}, {"formula": "Pd4Ag5", "space_group": "C2/m", "share_of_atoms": 0.429, "formation_energy_eV_per_atom": -0.076, "structure_is_from": "Alexandria"}], "energy_above_that_mixture_meV_per_atom": 7}, "notes_on_the_results": {"notes": ["The relaxed crystal is itself among the listed phases, one from Alexandria.", "No lower state came from starting with parallel spins."]}, "run_times": {"relaxation_and_ground_state": ["The learned potential PET-MAD, first guess at the structure, which DFT may not use (6 atoms): 12 s on 4 vCPUs (Intel Xeon).", "r²SCAN single point, 5 runs (6 atoms): from 8 s (288 k-points, spin-polarised, light settings) to 25 s (972 k-points) on 4 vCPUs (AMD EPYC), summing to 72 s.", "r²SCAN relaxation, 2 runs (6 atoms): 9 s (450 k-points, 5 steps) and 15 s (972 k-points, 4 steps) on 16 vCPUs (AMD EPYC).", "r²SCAN single point with band energies (6 atoms, 540 k-points, bands at 614 k-points): 10 s on 16 vCPUs (AMD EPYC).", "Together these used 15 vCPU-minutes."]}}